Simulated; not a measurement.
{"formula": "KAuBr2Cl2", "space_group": "C2/c", "property": "effective masses", "method": {"name": "r²SCAN+rVV10 without spin–orbit coupling or phonons, as the bare bands' conductivity masses, averaged over each edge's carriers at 300 K", "program": "The DFT code and BoltzTraP2 26.3.1"}, "notes": ["A carrier's mass is the harmonic mean over directions.", "The distance to the next band is the least at one k-point, among the states within 0.1 eV of the edge.", "Coordinates of k are in the reciprocal axes of the conventional cell.", "The remaining notes are on the crystal's structure and ground state.", "In our tests on compounds of Rh, Ir, Pd, Pt or Au with oxygen or a halogen, the gap in r²SCAN+rVV10 was typically 30 to 50% narrower than HSE06's, which may itself be too wide."], "caution": "Some of these results are doubtful; see the notes after them.", "structure": {"cell": {"a": 12.324, "b": 5.738, "c": 9.879, "beta": 102.29}, "sites": [["K", "4e", 0, 0.2254, 0.25], ["Au", "4c", 0.25, 0.25, 0], ["Br", "8f", 0.2341, 0.0786, 0.6544], ["Cl", "8f", 0.0594, 0.2611, 0.9325]], "relaxed_in": "r²SCAN+rVV10", "starting_structure": "a calculated one, made by putting other elements into a structure from the Materials Project or the Crystallography Open Database and relaxing it with the learned potential PET-OMat"}, "values": {"electron_mass_mₑ": 5.2, "electron_masses_by_direction_mₑ": {"at 8° from [10−1]": 2.8, "at 21° from [101]": 8.6, "along b": 9.2}, "electron_density_of_states_mass_mₑ": 5.7, "effective_density_of_conduction_states_at_300_K_per_cm3": 3.4e+20, "conduction_bottom_at": "zone-boundary point k = (1, 0, 0)", "distance_to_the_next_conduction_band_eV": 0.0, "hole_mass_mₑ": 1.4, "hole_masses_by_direction_mₑ": {"along b": 0.65, "along c": 1.9, "normal to the bc plane": 26}, "hole_density_of_states_mass_mₑ": 6.2, "effective_density_of_valence_states_at_300_K_per_cm3": 3.9e+20, "valence_top_at": "near k = (0.28, 0.37, 0.28)", "distance_to_the_next_valence_band_eV": 0.0}, "ground_state": {"method": "r²SCAN+rVV10", "program": "dft", "energy_above_hull_meV_per_atom": 0, "magnetic_order": "none"}, "notes_on_the_results": {"on_the_method": {"known_error": "We have no test on bands as narrow as its electrons', whose masses depend strongly on the functional, and whose real carriers often hop as small polarons."}}, "run_times": {"this_property": ["r²SCAN+rVV10 single point with band energies, 6 runs (12 atoms, 30 k-points): from 13 s (bands at 281 k-points) to 26 s (bands at 320 k-points) on 16 vCPUs (Intel Xeon), summing to 1.7 min.", "r²SCAN+rVV10 single point with band energies (12 atoms, 30 k-points, bands at 1 k-point): 10 s on 4 vCPUs (Intel Xeon).", "BoltzTraP2, band interpolation and Boltzmann transport (12 atoms, 5 bands, 720 irreducible k-points): 29 s on 4 vCPUs (Intel Xeon).", "Together these used 29 vCPU-minutes."]}}